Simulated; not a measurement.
{"formula": "YCuSn3", "space_group": "Pbcm", "property": "Bader charges", "method": {"name": "r²SCAN, with Bader's analysis of the density", "program": "our DFT code", "known_error": "In our tests on over 100 crystals, our DFT code's and VASP's mean charges of an element differed by 0.01 e in the median, and by about 0.3 e at most, in perchlorates, where our DFT code's match a calculation with all the electrons."}, "notes": ["Sites are numbered by element in the order of the structure's list, and are given only where an element's atoms differ by 0.05 e or more.", "A Bader charge is not an oxidation state: in a salt it's usually smaller, and in an alloy it also counts how the atoms share the space.", "Our own script averages the atoms' charges, and gives any maximum of the density on a bond between two like atoms of a non-metal or metalloid to those atoms.", "Electrons between the atoms, as in an electride, count as an atom's unless the density has a maximum there.", "The values leave out spin–orbit coupling.", "The remaining notes are on the crystal's structure and ground state.", "r²SCAN puts grey tin, the reference for Sn, about 0.1 eV per atom too far below white tin, the metal (against the real difference in Mehl et al., arXiv:2010.07168). So a metal's formation energy can be about 0.1 eV too high for each Sn atom, as our fit to measured intermetallics also finds, with a wide scatter. That changes its energy above the hull only where elemental Sn is a competing phase."], "structure": {"cell": {"a": 12.486, "b": 6.146, "c": 6.05}, "sites": [["Y", "4d", 0.1984, 0.0048, 0.25], ["Cu", "4c", 0.3855, 0.25, 0], ["Sn", "4c", 0.0012, 0.25, 0], ["Sn", "4d", 0.2684, 0.5177, 0.25], ["Sn", "4d", 0.4471, 0.8997, 0.25]], "relaxed_in": "r²SCAN", "starting_structure": "a calculated one from the Alexandria database"}, "values": {"mean_charges_e": {"Y": 1.55, "Cu": -0.39, "Sn": -0.39}, "charges_of_unlike_sites_e": {"Sn1": -0.6, "Sn2": -0.61, "Sn3": 0.04}, "mean_basin_volumes_Å3": {"Y": 16.6, "Cu": 15.6, "Sn": 27.9}}, "ground_state": {"method": "r²SCAN", "program": "our DFT code", "energy_above_hull_meV_per_atom": 79, "magnetic_order": "none"}, "run_times": {"this_property": ["Our DFT code, r²SCAN single point with Bader charges (20 atoms, 196 k-points): 20 s on 16 vCPUs (AMD EPYC)."]}}